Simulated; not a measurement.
{"material": "amorphous SiO₂/largely crystalline HfO₂ with an oxide layer of 50% Al and 50% Tm", "family": "dipole layers between amorphous silica and largely crystalline hafnia", "design": {"dopant": "Tm", "codopant": "Al", "share": 50}, "added_cations_1e14_per_cm2": {"Al": 3.63, "Tm": 3.63}, "method": "Learned potentials made this structure. NEP89 quenched the two films, and PET-MAD relaxed them, and then, with every mass set to 25 u, melted the middle of the stack at 5000 K, held it at 3200 K for 4.5 ps, cooled it to 1400 K in 9 ps and then to 100 K, and relaxed it. r²SCAN in our DFT code at 500 eV (PAW, Γ point, dipole correction) then relaxed it for up to 12 steps, towards 0.12 eV/Å. Atoms tagged 0 stayed where the potentials put them, and those tagged 2 moved as one body. The undoped stacks' and crystalline oxides' values were calculated beforehand in our DFT code, with the same PAW files. A threshold shift is the vacuum step of a blank, which is the same stack with a layer of HfO₂, less this stack's. The learned potential is poor for open 4f shells, so it melted Lu in place of Tm, and only the DFT relaxation tells the two apart. There Tm is trivalent, with its 4f electrons held in the core, so their levels are left out of the gap.", "check_against_measurements": "This method missed its check: for six elements, differences between mean shifts were 0.32 V off, where 0.25 was allowed and predicting no change gives 0.44. That supports a large change's direction, and not its size. The other quantities are unchecked. Measured with Al alone, in other stacks: +40 mV for each 10¹⁴/cm² (Suarez-Segovia et al., IEEE Electron Device Letters), and +0.12 V for 0.56 nm of its oxide (Zheng et al., IEEE Transactions on Electron Devices, 2022). No measured shift was compared for Tm.", "limits": "There is no silicon channel, gate metal or fixed charge, and the layer was put at the interface by hand. The potentials have no explicit long-range electrostatics. PET-MAD's energies favour large dipoles more than r²SCAN's do, so it probably exaggerates differences between layers. The slab's free faces can set its gap. The melt's height is fixed by an assumed volume for each oxide, which the added thickness mostly repeats.", "note": "This is one small glass. Its step scatters from glass to glass by 0.6 to 1.2 V, depending on the layer, so only the mean of many is a prediction. A state's shares are as our DFT code divides it among the atoms, and another division would give other shares.", "caution": "Some of these results are doubtful; see the notes after them.", "zero_of_the_shifts": "The blank only adds HfO₂ to HfO₂, which should shift nothing, yet its vacuum step lies 0.26 ± 0.05 V from that of the stack with no layer, for an unknown cause. So the zero of these shifts is unsure by about that much, and those from the blank were mostly more negative than the measured ones. This layer's mean shift is negative from the blank and positive from the stack with no layer, so the calculation doesn't show which way it moves a threshold.", "threshold_shift_of_all_cells_V": {"mean": -0.088, "standard_error": 0.086, "cells": 127, "mean_from_the_stack_with_no_layer": 0.173}, "r2SCAN": {"vacuum_step_hafnia_less_silica_eV": -1.219, "slab_gap_eV": 4.222, "highest_filled_state_shares": {"O": 0.95, "Si": 0.0, "Hf": 0.04, "Tm": 0.01, "Al": 0.0}, "lowest_empty_state_shares": {"O": 0.4, "Si": 0.0, "Hf": 0.57, "Tm": 0.02, "Al": 0.01}, "threshold_shift_V": -0.17, "largest_force_left_eV_per_angstrom": 0.076, "dopants": {"Al": {"effective_coordination_number": 4.25, "oxygen_bond_angstrom": 1.799, "share_of_its_oxygens_on_Si": 0.27, "share_of_its_oxygens_on_Hf": 0.87}, "Tm": {"effective_coordination_number": 5.19, "oxygen_bond_angstrom": 2.199, "share_of_its_oxygens_on_Si": 0.5, "share_of_its_oxygens_on_Hf": 0.78}}, "Si_O_Si_bridges": 40, "oxygens_on_one_Si": 16, "O_O_bonds": 0}, "structure_from_the_learned_potentials": {"cell_angstrom": [10.5, 10.5, 28.0], "elements": "O O O Si O O Si Si O O O O O O Si O O Si Si O O O Si O O Si Si Si Si O O O Si Si O O O O O O O O O Si O Si O O O O O O Si Si Si O Si O Si O Si O O Si O Si Si O O O O O O O Hf O O O Hf O O O Hf O O O O Hf Hf Hf O Hf Hf Hf O Hf Hf O Hf O Hf Hf O O O Hf Hf O O O O O Hf O O O Hf O O O Hf Hf O Hf O Hf Hf O O O O O O O O O Hf O O O O O O O O Tm O Al O O O O Al O Al Al O Tm O O O Tm O Tm", "tags": "00101011101100111000011000001111010101111000110011001100011111110000110021212221121112122211212111211121221221111212221222212111111222112222121211111111111111111111", "positions_angstrom": [[1.993, 1.491, 8.743], [4.124, 2.274, 7.346], [4.428, 6.079, 16.973], [9.264, 4.665, 5.822], [8.034, 1.008, 10.036], [5.684, 2.677, 5.315], [4.849, 9.185, 9.189], [4.254, 5.243, 11.836], [6.032, 9.971, 9.97], [8.797, 4.752, 7.376], [7.346, 6.533, 14.222], [0.961, 5.728, 9.493], [2.145, 7.383, 7.806], [10.11, 0.345, 8.498], [6.09, 6.259, 9.418], [8.823, 9.149, 10.173], [3.588, 3.399, 9.61], [0.971, 0.713, 7.736], [4.201, 2.12, 5.74], [4.209, 0.537, 5.378], [8.827, 8.846, 5.831], [3.57, 9.396, 10.188], [8.676, 10.399, 9.074], [0.707, 1.694, 6.453], [6.186, 9.282, 5.811], [2.077, 8.446, 6.574], [9.853, 7.606, 6.141], [4.667, 9.713, 6.199], [4.383, 2.601, 10.752], [2.097, 6.945, 15.19], [6.555, 4.899, 8.619], [5.249, 7.604, 8.868], [0.854, 7.152, 8.771], [9.223, 3.763, 11.249], [7.365, 2.613, 7.445], [5.223, 5.768, 10.68], [4.688, 10.034, 7.788], [5.786, 2.14, 10.135], [8.25, 4.668, 12.149], [0.817, 8.25, 9.914], [1.987, 9.567, 15.701], [10.065, 7.369, 7.768], [2.804, 2.816, 5.167], [7.881, 3.848, 8.363], [9.038, 7.396, 11.904], [9.112, 1.48, 13.182], [1.689, 9.894, 7.178], [1.978, 3.761, 7.444], [0.247, 4.265, 11.39], [7.51, 6.908, 9.841], [3.549, 8.567, 5.898], [7.71, 10.076, 7.835], [1.603, 8.052, 16.279], [1.266, 5.45, 11.057], [2.926, 2.761, 8.313], [8.186, 3.61, 5.149], [1.425, 3.113, 6.059], [6.715, 8.447, 11.939], [6.56, 0.822, 10.696], [9.135, 10.385, 12.838], [7.852, 8.007, 10.949], [6.422, 0.838, 12.304], [4.305, 6.011, 13.189], [2.989, 10.335, 11.416], [9.304, 6.249, 5.405], [7.235, 2.443, 5.823], [7.643, 9.903, 6.224], [7.726, 0.898, 5.532], [8.68, 3.608, 9.729], [2.773, 5.009, 11.292], [0.268, 4.088, 5.488], [0.856, 7.983, 5.59], [8.505, 4.558, 22.799], [9.598, 8.046, 19.286], [1.96, 2.805, 22.423], [4.714, 1.24, 14.95], [8.502, 1.059, 22.794], [0.489, 9.806, 21.038], [9.875, 8.055, 21.324], [4.377, 1.06, 19.132], [6.963, 2.789, 16.951], [0.487, 2.807, 21.036], [5.73, 4.52, 17.261], [4.379, 2.792, 17.233], [1.3, 2.9, 17.607], [3.212, 9.813, 20.84], [2.251, 7.994, 17.771], [1.961, 9.806, 22.425], [1.961, 6.305, 22.419], [7.212, 6.306, 22.427], [9.905, 6.168, 14.262], [3.26, 9.783, 18.674], [4.627, 8.058, 21.321], [3.337, 6.344, 18.634], [3.255, 8.058, 22.791], [3.806, 9.978, 14.836], [8.416, 6.257, 18.632], [7.929, 8.19, 17.556], [7.208, 2.805, 22.424], [1.089, 6.672, 12.092], [8.127, 2.811, 18.824], [8.441, 1.728, 15.924], [0.812, 1.057, 22.851], [9.475, 2.863, 17.295], [3.255, 4.555, 22.789], [9.875, 1.056, 21.324], [8.652, 9.733, 18.588], [6.064, 8.06, 22.851], [5.737, 2.805, 21.033], [9.768, 5.79, 17.201], [7.837, 2.218, 13.993], [9.64, 4.453, 19.262], [5.585, 1.088, 17.188], [3.214, 6.308, 20.835], [7.098, 4.548, 18.904], [5.74, 6.308, 21.037], [4.622, 1.055, 21.324], [0.814, 4.559, 22.849], [1.383, 10.406, 11.395], [8.463, 9.806, 20.84], [7.21, 9.806, 22.423], [9.873, 4.556, 21.324], [8.505, 8.056, 22.797], [8.652, 7.076, 15.79], [0.814, 8.053, 22.85], [3.04, 2.854, 18.678], [0.102, 8.931, 11.592], [5.233, 8.662, 14.703], [9.72, 0.267, 16.94], [4.315, 8.081, 19.26], [5.597, 4.297, 15.194], [8.462, 6.306, 20.841], [0.49, 6.306, 21.029], [6.063, 4.556, 22.848], [1.831, 0.662, 18.472], [7.2, 0.827, 18.554], [4.626, 4.556, 21.319], [6.061, 1.056, 22.85], [3.208, 2.802, 20.836], [3.254, 1.058, 22.799], [9.698, 1.15, 19.26], [8.459, 2.81, 20.839], [4.364, 4.525, 19.132], [5.741, 9.807, 21.031], [3.453, 9.873, 12.896], [10.314, 9.842, 14.904], [8.479, 8.828, 14.862], [0.28, 4.424, 17.862], [3.561, 1.36, 11.298], [4.713, 3.599, 12.044], [1.841, 5.057, 18.477], [0.001, 8.11, 16.249], [0.324, 1.422, 17.898], [9.401, 2.286, 11.866], [0.949, 6.925, 13.831], [8.583, 6.099, 13.067], [7.022, 0.384, 15.87], [5.299, 6.486, 14.913], [4.336, 10.02, 16.994], [10.059, 1.522, 14.542], [7.181, 5.964, 16.848], [6.909, 9.574, 13.679], [0.698, 8.629, 13.47], [5.733, 2.716, 13.85]]}, "structure_after_r2SCAN": {"cell_angstrom": [10.5, 10.5, 28.0], "elements": "O O O Si O O Si Si O O O O O O Si O O Si Si O O O Si O O Si Si Si Si O O O Si Si O O O O O O O O O Si O Si O O O O O O Si Si Si O Si O Si O Si O O Si O Si Si O O O O O O O Hf O O O Hf O O O Hf O O O O Hf Hf Hf O Hf Hf Hf O Hf Hf O Hf O Hf Hf O O O Hf Hf O O O O O Hf O O O Hf O O O Hf Hf O Hf O Hf Hf O O O O O O O O O Hf O O O O O O O O Tm O Al O O O O Al O Al Al O Tm O O O Tm O Tm", "tags": "00101011101100111000011000001111010101111000110011001100011111110000110021212221121112122211212111211121221221111212221222212111111222112222121211111111111111111111", "positions_angstrom": [[1.993, 1.491, 8.743], [4.124, 2.274, 7.346], [4.699, 5.885, 17.025], [9.264, 4.665, 5.822], [8.088, 0.958, 10.057], [5.684, 2.677, 5.315], [4.887, 9.165, 9.18], [4.271, 5.115, 11.836], [6.093, 9.885, 9.992], [8.797, 4.752, 7.376], [7.56, 6.387, 14.306], [1.092, 5.73, 9.493], [2.145, 7.383, 7.806], [10.11, 0.345, 8.498], [6.048, 6.242, 9.431], [8.845, 9.074, 10.169], [3.604, 3.373, 9.618], [0.971, 0.713, 7.736], [4.201, 2.12, 5.74], [4.209, 0.537, 5.378], [8.827, 8.846, 5.831], [3.631, 9.348, 10.211], [8.699, 10.338, 9.085], [0.707, 1.694, 6.453], [6.186, 9.282, 5.811], [2.077, 8.446, 6.574], [9.853, 7.606, 6.141], [4.667, 9.713, 6.199], [4.426, 2.523, 10.708], [2.339, 6.81, 15.141], [6.566, 4.896, 8.637], [5.289, 7.598, 8.815], [0.854, 7.152, 8.771], [9.212, 3.72, 11.27], [7.365, 2.613, 7.445], [5.031, 5.756, 10.581], [4.688, 10.034, 7.788], [5.791, 2.023, 10.041], [8.2, 4.521, 12.24], [0.805, 8.268, 9.884], [2.237, 9.416, 15.688], [10.065, 7.369, 7.768], [2.804, 2.816, 5.167], [7.881, 3.848, 8.363], [9.126, 7.272, 11.901], [9.358, 1.402, 13.193], [1.689, 9.894, 7.178], [1.978, 3.761, 7.444], [0.141, 4.434, 11.421], [7.43, 6.845, 10.001], [3.549, 8.567, 5.898], [7.71, 10.076, 7.835], [1.88, 7.894, 16.272], [1.324, 5.443, 11.063], [2.926, 2.761, 8.313], [8.186, 3.61, 5.149], [1.425, 3.113, 6.059], [6.886, 8.5, 12.085], [6.605, 0.764, 10.683], [9.318, 10.313, 12.851], [7.913, 7.967, 11.028], [6.508, 0.863, 12.286], [4.499, 5.84, 13.2], [3.087, 10.271, 11.468], [9.304, 6.249, 5.405], [7.235, 2.443, 5.823], [7.643, 9.903, 6.224], [7.726, 0.898, 5.532], [8.666, 3.582, 9.745], [2.726, 4.804, 11.493], [0.268, 4.088, 5.488], [0.856, 7.983, 5.59], [8.745, 4.38, 22.906], [9.843, 7.88, 19.387], [2.2, 2.627, 22.53], [5.111, 1.071, 14.94], [8.742, 0.881, 22.902], [0.729, 9.628, 21.145], [10.115, 7.877, 21.432], [4.56, 0.919, 19.221], [7.298, 2.639, 17.045], [0.727, 2.629, 21.143], [6.051, 4.375, 17.29], [4.712, 2.631, 17.299], [1.625, 2.648, 17.957], [3.452, 9.635, 20.947], [2.601, 7.807, 17.727], [2.201, 9.628, 22.532], [2.201, 6.127, 22.526], [7.452, 6.128, 22.534], [10.117, 6.034, 14.217], [3.527, 9.587, 18.734], [4.867, 7.88, 21.429], [3.607, 6.181, 18.679], [3.495, 7.88, 22.898], [4.061, 9.876, 14.867], [8.697, 6.114, 18.696], [8.223, 8.051, 17.619], [7.448, 2.627, 22.531], [1.264, 6.741, 12.025], [8.433, 2.666, 18.918], [8.753, 1.638, 15.985], [1.052, 0.879, 22.958], [9.831, 2.733, 17.366], [3.496, 4.377, 22.897], [10.115, 0.878, 21.431], [8.912, 9.579, 18.679], [6.304, 7.882, 22.959], [5.977, 2.627, 21.141], [10.011, 5.602, 17.275], [8.049, 2.011, 14.043], [9.92, 4.277, 19.365], [5.9, 0.93, 17.238], [3.454, 6.13, 20.943], [7.387, 4.382, 18.974], [5.98, 6.13, 21.144], [4.862, 0.877, 21.431], [1.054, 4.381, 22.956], [1.482, 10.307, 11.484], [8.703, 9.628, 20.948], [7.45, 9.628, 22.531], [10.113, 4.378, 21.431], [8.746, 7.878, 22.904], [8.897, 6.944, 15.827], [1.054, 7.875, 22.957], [3.443, 2.723, 18.811], [0.201, 8.832, 11.65], [5.457, 8.553, 14.736], [9.957, 0.152, 16.996], [4.572, 7.895, 19.355], [5.917, 4.161, 15.242], [8.702, 6.128, 20.948], [0.73, 6.128, 21.137], [6.303, 4.378, 22.956], [1.926, 0.125, 18.457], [7.449, 0.667, 18.668], [4.866, 4.378, 21.427], [6.301, 0.878, 22.957], [3.448, 2.624, 20.944], [3.494, 0.88, 22.907], [9.947, 0.982, 19.358], [8.699, 2.632, 20.947], [4.632, 4.368, 19.232], [5.982, 9.629, 21.138], [3.616, 9.839, 12.936], [10.558, 9.737, 14.981], [8.716, 8.698, 14.894], [0.546, 4.227, 17.96], [3.595, 1.311, 11.297], [4.838, 3.519, 11.974], [2.082, 4.982, 18.439], [0.272, 7.944, 16.28], [0.606, 1.185, 18.023], [9.57, 2.262, 11.882], [1.151, 6.831, 13.811], [8.73, 5.972, 13.086], [7.374, 0.244, 15.982], [5.496, 6.341, 14.935], [4.584, 9.934, 17.037], [10.333, 1.434, 14.534], [7.447, 5.848, 16.93], [7.138, 9.638, 13.818], [0.843, 8.525, 13.514], [5.969, 2.639, 13.775]]}, "notes_on_the_results": {"known_limit": "Where our DFT code holds a lanthanide's 4f shell in the core, it uses pslibrary's PAW files with an added f projector. That projector was set by agreement with VASP, so a repeat in VASP isn't wholly independent. "}, "run_times": ["melt and quench of 2 cells with the learned potential PET-MAD, 64 runs (164 atoms): 3,037 to 5,929 s each on 4 vCPUs (AMD EPYC, Intel Xeon).", "r²SCAN relaxation in our DFT code, 127 runs (164 atoms): 94 to 840 s each on 16 vCPUs (AMD EPYC, Intel Xeon).", "HSE06 single point in our DFT code, 4 runs (164 atoms): 530 to 1,198 s each on 16 vCPUs (AMD EPYC, Intel Xeon)."]}